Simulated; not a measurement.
{"formula": "Bi3SbSe3", "space_group": "P2_1/m", "property": "band gap under pressure", "method": {"name": "r²SCAN+rVV10, from cells of slightly less and more volume with the shape and atoms relaxed, at 0 K", "program": "dft", "known_error": "In our tests of r²SCAN on nine mostly stiff crystals without moments, the gap's dE/d ln V was on average 1.0 eV from the measured one and its dE/dP 7 meV per GPa, though a soft crystal's error per GPa can be many times that."}, "notes": ["The remaining notes are on the crystal's structure and ground state.", "Without spin–orbit coupling, the gap in r²SCAN+rVV10 of a compound of Pb, Bi or Po can be far wider than the real one, as it is in PbTe and Bi₂Te₃.", "With spin–orbit coupling a gap in r²SCAN+rVV10 is usually too narrow, so it needn't be nearer the real one than the gap without."], "caution": "Some of these results are doubtful; see the notes after them.", "structure": {"cell": {"a": 8.706, "b": 4.248, "c": 12.115, "beta": 91.63}, "sites": [["Bi", "2e", 0.0985, 0.25, 0.1468], ["Bi", "2e", 0.617, 0.25, 0.1476], ["Bi", "2e", 0.641, 0.25, 0.6222], ["Sb", "2e", 0.6247, 0.25, 0.881], ["Se", "2e", 0.1191, 0.25, 0.876], ["Se", "2e", 0.1266, 0.25, 0.3716], ["Se", "2e", 0.6016, 0.25, 0.3794]], "relaxed_in": "r²SCAN+rVV10", "starting_structure": "a calculated one from the Alexandria database"}, "values": {"gap_slope_with_pressure_meV_per_GPa": -67.9, "gap_slope_with_log_volume_eV": 1.6, "least_direct_gap_slope_with_log_volume_eV": null, "hydrostatic_bulk_modulus_GPa": 23.6}, "ground_state": {"method": "r²SCAN+rVV10", "program": "dft", "energy_above_hull_meV_per_atom": 80, "band_gap_eV": 0.55, "band_gap_with_spin_orbit_eV": 0.0, "magnetic_order": "none"}, "notes_on_the_results": {"notes": ["With 2% less and more volume (steps of 0.02 in ln V), and the shape and atoms relaxed, the pressure changes by +0.49 and −0.45 GPa, which is a bulk modulus of 23.6 GPa. Each 1% of volume changes a by 0.66%, b by 0.07% and c by 0.30%, and the angles too.", "The r²SCAN+rVV10 gap changes by −29 meV when squeezed and by +35 meV when stretched, so dE/d ln V is 1.60 eV and dE/dP is −67.9 meV per GPa.", "The least direct gap changes by −1 meV when squeezed and by +11 meV when stretched. Those make no single slope. The squeezed side alone gives a dE/d ln V of 0.03 eV and the stretched side 0.56, and neither counts as a result.", "Its elastic constants give a hydrostatic bulk modulus of 21.8 GPa instead, so the modulus and any slopes are rough.", "Spin–orbit coupling closes the gap in r²SCAN+rVV10, so these values, which leave it out, may be far off."]}, "run_times": {"this_property": ["r²SCAN+rVV10 relaxation in a fixed cell, 9 runs (14 atoms, 84 k-points): from 28 s (5 steps) to 52 s (8 steps) on 16 vCPUs (AMD EPYC), summing to 5.9 min.", "r²SCAN+rVV10 single point with band energies, 3 runs (14 atoms, bands at 34 k-points): from 13 s (48 k-points) to 14 s (60 k-points) on 16 vCPUs (AMD EPYC), summing to 40 s.", "Together these used 1.8 vCPU-hours."]}}